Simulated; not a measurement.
{"material": "amorphous Si₅₁N₄₉ at 2.488 g/cm³", "family": "covalent amorphous films", "design": {"base": "Si", "second": "N", "second_percent": 49, "third": null, "third_percent": 0, "fourth": null, "fourth_percent": 0, "packing": 86}, "nominal_atomic_percent": {"N": 49.0, "Si": 51.0}, "method": "One cell of this glass, which learned potentials quenched from the melt and DFT then relaxed. One cell's values scatter about the glass's. Springs hindered gas molecules from forming while it was hot, and where there is Si they also hinder any O from bonding to C or H. The density is an input. So fast a quench leaves far more dangling bonds than a real film has, and the composition may really crystallise or unmix. VASP then calculated the cells in r²SCAN+rVV10 at one k-point, without spin. A cell counts as relaxed if no force is over 0.15 eV/Å. A learned potential proposes how the ions follow a strain or a field, and directions in which it slides are pinned. That can leave one cell's modulus a fifth too high. The moduli are Voigt's averages, an upper bound. Neighbours are counted within 0.4 Å of the sum of their covalent radii but not across four-membered rings, and their means are over the atoms other than hydrogen. The mean bond length averages each kind of bond's median, and leaves out bonds to hydrogen. The formation energy is from the elements' crystals and molecules, whose runs had their own cutoff and k-meshes, with no correction. The electrons' responses are plain r²SCAN's. The spectrum is of independent electrons on a finer mesh, with the empty bands raised by HSE06's shift. The index is at 633 nm, from ε∞ in a finite field, with that spectrum's dispersion. A defect's absorption can pull a cell's index below √ε∞.", "check_against_measurements": {"summary": "Against measurements on deposited films, at their measured densities, this method's mean error, and its root-mean-square error in a change, were: Young's modulus 15% high and 31% (9 cases, and 4 with no value); index 31% high and 76% (10 cases, and 7 with no value); dielectric constant κ 4% low and 23% (13 cases, and 1 with no value). Over amorphous materials of all sorts, they were 1% high and 2% for 50 bond lengths, and 1% high and 13% for 53 coordination numbers. The index did no better than predicting no change. No formation energy or thermal conductivity was compared.", "properties": {"Young's modulus": {"bar": "missed, with an error in a change of 31%, against a bar of 22% and 143% for predicting no change", "least_change_taken_as_resolved": "37%"}, "dielectric constant κ": {"bar": "missed, with an error in a change of 23%, against a bar of 15% and 40% for predicting no change", "least_change_taken_as_resolved": "27%"}, "mean bond length": {"bar": "missed, with an error in a change of 2.7% among films, against a bar of 2% and 22% for predicting no change", "least_change_taken_as_resolved": "4%"}, "mean coordination number": {"bar": "missed, with an error in a change of 13% (15% among films), against a bar of 10% and 69% for predicting no change", "least_change_taken_as_resolved": "17%"}}, "failed": {"refractive index": "an error in a change of 76%, against a bar of 3.5% and 18% for predicting no change"}}, "atoms_in_the_cell": {"N": 50, "Si": 52}, "density_g_per_cm3": 2.488, "youngs_modulus_gpa": 169.861, "mean_coordination": 3.431, "mean_bond_length_angstrom": 1.839, "formation_energy_ev_per_atom": -0.807, "pressure_gpa": -2.589, "bulk_modulus_gpa": 106.647, "shear_modulus_gpa": 68.795, "failures": [], "structure_from_the_learned_potential": {"cubic_cell_side_angstrom": 11.298, "positions_angstrom": {"N": [[5.792, 8.002, 6.846], [8.85, 9.851, 6.208], [6.343, 9.779, 9.135], [3.484, 8.773, 5.265], [7.491, 3.027, 8.545], [9.991, 5.133, 2.904], [7.791, 5.26, 1.131], [8.089, 7.641, 5.126], [1.84, 10.078, 3.395], [7.385, 5.259, 3.997], [1.163, 5.59, 1.658], [7.022, 7.434, 10.688], [10.376, 5.047, 0.021], [6.088, 9.991, 2.883], [5.426, 6.992, 4.252], [1.469, 7.324, 3.953], [3.54, 6.2, 6.194], [4.102, 11.167, 2.105], [7.797, 0.633, 7.312], [8.5, 2.967, 11.227], [5.323, 1.777, 6.92], [3.951, 0.09, 4.64], [8.129, 2.959, 2.776], [9.971, 7.673, 10.306], [10.62, 0.674, 6.344], [5.856, 1.615, 4.028], [1.585, 10.767, 5.994], [11.063, 9.312, 7.82], [3.719, 8.24, 2.518], [10.738, 2.828, 1.708], [4.903, 8.978, 0.272], [5.149, 4.03, 5.295], [7.944, 0.559, 10.068], [5.043, 6.379, 1.199], [10.15, 2.042, 9.178], [8.474, 0.73, 4.462], [7.345, 5.465, 6.852], [10.99, 0.353, 3.475], [8.92, 0.64, 1.571], [3.353, 5.478, 3.479], [10.791, 2.96, 4.554], [8.886, 9.654, 3.224], [4.294, 10.508, 7.292], [10.95, 9.045, 4.848], [8.382, 5.415, 9.572], [10.273, 10.66, 10.667], [8.421, 7.76, 8.034], [7.631, 9.776, 0.546], [7.549, 2.968, 5.694], [7.306, 7.587, 2.318]], "Si": [[4.668, 9.583, 1.869], [2.441, 2.788, 5.381], [3.926, 7.433, 0.152], [2.337, 2.426, 3.057], [0.044, 2.309, 6.071], [8.932, 0.246, 6.061], [11.042, 9.015, 10.785], [4.581, 7.512, 5.674], [10.947, 4.683, 4.33], [3.33, 10.379, 5.874], [3.258, 7.901, 9.022], [7.513, 9.289, 2.252], [0.572, 10.491, 4.471], [4.562, 0.775, 8.142], [5.257, 0.112, 3.473], [9.289, 9.27, 7.794], [2.83, 0.212, 3.198], [9.075, 2.343, 1.453], [6.771, 6.622, 0.949], [7.511, 2.102, 4.163], [7.748, 10.819, 8.674], [2.201, 6.727, 7.179], [1.22, 9.28, 9.005], [3.631, 4.82, 5.117], [8.695, 11.04, 0.109], [2.596, 8.596, 3.753], [4.431, 6.646, 2.828], [0.138, 2.06, 3.158], [8.257, 4.531, 8.082], [0.545, 5.325, 8.25], [1.64, 5.704, 3.333], [0.388, 10.884, 7.278], [0.563, 7.661, 5.396], [10.506, 3.385, 7.982], [10.68, 5.933, 6.285], [4.738, 2.256, 5.34], [11.001, 4.619, 1.55], [8.711, 4.667, 11.101], [1.495, 6.913, 0.529], [9.197, 8.947, 4.802], [10.904, 0.499, 9.418], [8.317, 4.668, 2.729], [8.423, 7.145, 9.665], [8.458, 2.154, 9.727], [11.11, 6.274, 10.308], [9.348, 0.013, 3.144], [7.396, 7.239, 6.746], [7.101, 6.944, 3.907], [6.431, 9.079, 10.749], [6.792, 4.508, 5.457], [6.98, 2.128, 7.145], [5.095, 9.142, 8.035]]}}, "structure_relaxed_by_dft": {"cubic_cell_side_angstrom": 11.298, "positions_angstrom": {"N": [[5.8, 8.012, 6.83], [8.867, 9.841, 6.22], [6.36, 9.791, 9.135], [3.496, 8.775, 5.272], [7.487, 3.026, 8.533], [9.961, 5.137, 2.905], [7.766, 5.25, 1.128], [8.09, 7.641, 5.12], [1.857, 10.126, 3.43], [7.373, 5.257, 3.997], [1.109, 5.685, 1.691], [7.03, 7.452, 10.694], [10.357, 5.054, 0.019], [6.09, 9.964, 2.899], [5.419, 6.987, 4.243], [1.449, 7.368, 4.001], [3.581, 6.162, 6.21], [4.101, 11.159, 2.128], [7.824, 0.635, 7.308], [8.5, 2.964, 11.228], [5.326, 1.762, 6.923], [3.976, 0.129, 4.667], [8.134, 2.951, 2.775], [9.978, 7.667, 10.292], [10.683, 0.64, 6.311], [5.896, 1.576, 4.018], [1.612, 10.752, 6.02], [11.103, 9.195, 7.791], [3.702, 8.25, 2.532], [10.742, 2.854, 1.705], [4.891, 8.977, 0.279], [5.139, 3.989, 5.251], [8.016, 0.54, 10.057], [5.014, 6.407, 1.177], [10.118, 2.052, 9.137], [8.519, 0.73, 4.476], [7.329, 5.462, 6.834], [11.012, 0.371, 3.45], [8.937, 0.642, 1.576], [3.321, 5.505, 3.501], [10.797, 2.954, 4.54], [8.89, 9.658, 3.22], [4.324, 10.516, 7.296], [10.944, 9.092, 4.844], [8.356, 5.416, 9.57], [10.289, 10.61, 10.715], [8.423, 7.75, 8.025], [7.618, 9.792, 0.561], [7.549, 2.961, 5.689], [7.305, 7.578, 2.309]], "Si": [[4.662, 9.578, 1.882], [2.426, 2.754, 5.353], [3.895, 7.448, 0.144], [2.396, 2.483, 3.009], [0.057, 2.287, 6.046], [8.978, 0.241, 6.071], [11.099, 8.975, 10.835], [4.588, 7.508, 5.667], [10.908, 4.671, 4.321], [3.347, 10.382, 5.882], [3.28, 7.928, 9.032], [7.516, 9.281, 2.256], [0.581, 10.543, 4.505], [4.544, 0.785, 8.146], [5.273, 0.089, 3.471], [9.343, 9.237, 7.782], [2.834, 0.26, 3.214], [9.083, 2.344, 1.453], [6.755, 6.622, 0.939], [7.535, 2.085, 4.162], [7.774, 10.809, 8.658], [2.283, 6.627, 7.26], [1.221, 9.243, 9.009], [3.626, 4.791, 5.113], [8.723, 11.02, 0.132], [2.591, 8.629, 3.769], [4.408, 6.654, 2.823], [0.185, 2.071, 3.133], [8.238, 4.542, 8.075], [0.488, 5.338, 8.241], [1.609, 5.762, 3.355], [0.442, 10.837, 7.344], [0.522, 7.717, 5.427], [10.47, 3.373, 7.935], [10.631, 5.952, 6.275], [4.727, 2.178, 5.308], [10.991, 4.644, 1.551], [8.69, 4.669, 11.097], [1.413, 7.042, 0.553], [9.193, 8.955, 4.796], [10.666, 0.394, 9.304], [8.29, 4.663, 2.726], [8.426, 7.149, 9.665], [8.452, 2.165, 9.727], [11.095, 6.278, 10.314], [9.372, 0.015, 3.143], [7.39, 7.244, 6.736], [7.095, 6.941, 3.898], [6.426, 9.09, 10.762], [6.769, 4.488, 5.44], [6.984, 2.12, 7.13], [5.109, 9.137, 8.03]]}}, "run_times": ["melt and quenches on learned NEPs in LAMMPS, and an anneal on PET-MAD-S 1.6, 6 runs (98 to 102 atoms): 2,853 to 3,122 s each on 4 vCPUs (Intel Xeon).", "r²SCAN+rVV10 relaxation in VASP, 6 runs (98 to 102 atoms): 451 to 1,208 s each on 16 vCPUs (AMD EPYC, Intel Xeon).", "r²SCAN response to a field in VASP, 4 runs (98 to 102 atoms): 1,047 to 1,929 s each on 16 vCPUs (AMD EPYC, Intel Xeon).", "r²SCAN response to a field in VASP (again, by damped steps, as the Born charges had missed their sum rule), 4 runs (98 to 102 atoms): 3,651 to 7,440 s each on 16 vCPUs (AMD EPYC, Intel Xeon).", "r²SCAN+rVV10 force constants in VASP, 4 runs (98 to 102 atoms): 629 to 1,520 s each on 16 vCPUs (AMD EPYC).", "r²SCAN+rVV10 elastic constants in VASP, 6 runs (98 to 102 atoms): 781 to 1,291 s each on 16 vCPUs (AMD EPYC, Intel Xeon).", "HSE06 levels in VASP, 4 runs (98 to 102 atoms): 107 to 195 s each on 16 vCPUs (AMD EPYC).", "r²SCAN optical spectrum in VASP, 4 runs (98 to 102 atoms): 475 to 552 s each on 16 vCPUs (AMD EPYC)."]}